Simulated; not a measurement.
{"material": "amorphous TiO₂", "defect": "interstitial Zn", "method": "These results are calculated by density functional theory, in the hybrid HSE06 unless a key names another functional. The film is modelled by 6 periodic cells, with no surface, which were chosen from 8 for a low energy and a wide gap. First the learned potential PET-MAD-S 1.6 quenched them from the melt at about 50 K/ps, with springs to keep hot anions from pairing. r²SCAN then aged each by keeping whichever of over 100 local disturbances lowered it, and r²SCAN+rVV10 relaxed it to zero stress. Plain r²SCAN then relaxed its atoms once more. Each site is a random hollow of a cell. The film only relaxes about the defect, and isn't melted or annealed with it, so an impurity that was there during growth may be bonded otherwise. The search can move the defect by a bond or more, and to another place at each charge. Our plane-wave PAW DFT code relaxed each charge at fixed volume and spin, first in r²SCAN (500 eV) from distorted starts and from the neighbouring charges' structures, and then in HSE06 (450 eV) from the best of those, at Γ. Spin–orbit coupling and zero-point motion are left out. Charged cells have Kumagai and Oba's correction, and vertical levels that of Gake et al., both in our own code, with the film's dielectric constants from perturbation theory in r²SCAN, at Γ in one to three of its cells.", "known_error": "In our tests, mostly on vacancies, H and main-group guests in oxides and nitrides, a site's thermodynamic level in HSE06 moved by 0.05 eV in VASP at the same structures (root mean square), by 0.2 in a cell four times as large, and by 0.2 with 60% more starts, which moved a mean of six sites by 0.1. Most hardly moved, and a few by 1 eV or more. Those starts moved HSE06's vertical levels by 0.4 eV, and formation energies in both HSE06 and r²SCAN by 0.2, apart from two sites in Si₃N₄. Where we compared them, HSE06's gaps of such cells lay from about 1.5 eV under measured ones (SiO₂ and AlN) to about 1 over (Nb₂O₅), so whether a level near an edge is in a real film's gap isn't settled.", "check_against_measurements": "In HSE06, eleven vertical levels in amorphous oxides were 0.9 eV from measured absorption, photoemission and detrapping energies (root mean square), which misses our bar of 0.6, though an absorption also has the attraction that these leave out. The error in a change was 1.2 eV, against 2.1 for predicting none. HSE06's thermodynamic levels in two silicate glasses failed against redox potentials in melts: under 80% of pairs were in order, and changes were worse than predicting none. A melt compensates each charge and these cells don't, and the errors follow the defect's charge, by about 1 eV for each unit.", "definitions": "A level is the Fermi level at which two relaxed charges are equal in energy, whatever barrier lies between them. A vertical level keeps the atoms of its first charge, and has no attraction between electron and hole. Each method's edges are its own highest filled and lowest empty levels of the same cell with nothing added. They can be tail states, and they and the film's own traps can lie on the miscoordinated atoms that a fast quench leaves. U is the level at which a charge gains an electron less that at which it loses one. It is given only at sites where every carrier is on or beside the defect, and the spin on the Zn changes in both steps with no bond between anions made or broken, so its mean needn't be the difference of the mean levels. A carrier counts as spread if under about half of it lies in a sphere of 15 atoms' volume. So small a cell can't hold a shallow, hydrogen-like state. A state with no unpaired electron is spin-restricted. Each method has its own state of each charge, which is the lowest that it found, except that one with a spread carrier has to be 0.7 eV lower to count, and one with a carrier trapped elsewhere 0.5 eV. Charges that weren't tried can be lower, as the film itself can trap further carriers. A bond is any contact within 0.45 Å of the covalent radii's sum that no third atom bridges at over 80°. Formation energies have the Fermi level at the method's own valence edge, and exchange atoms with hcp Zn. They leave out what the glass itself gained, where undoing the defect shows a gain. If the Zn held all the change, its formal valence would be the charge. An atom's spin or share is that in its Voronoi cell.", "charges_tried": ["+2", "+1", "0"], "site": "5 of 6", "place_angstrom": [9.4, 5.81, 1.78], "the_host_cells_atoms_by_number_of_bonds_in_r2scan": {"O": {"2": 16, "3": 49, "4": 7}, "Ti": {"5": 12, "6": 21, "7": 3}}, "structure_before_relaxing_made_from_the_r2scan_host": {"lattice_angstrom": [[10.598, 0.088, -0.123], [0.089, 10.547, -0.091], [-0.128, -0.089, 11.126]], "positions_angstrom": {"O1": [3.13, 9.48, 5.54], "O2": [3.75, 8.34, 9.42], "O3": [0.63, 1.91, 8.08], "O4": [7.34, 2.26, 3.4], "O5": [7.53, 2.37, 9.15], "O6": [6.27, 10.16, 5.37], "O7": [8.81, 9.53, 0.02], "O8": [8.12, 7.13, 4.63], "O9": [8.92, 0.26, 5.01], "O10": [9.63, 1.46, 10.42], "O11": [5.44, 4.07, 9.72], "O12": [1.95, 5.38, 2.14], "O13": [6.67, 7.08, 6.96], "O14": [5.39, 8.2, 3.67], "O15": [3.64, 4.04, 0.66], "O16": [0.79, 0.66, 3.8], "O17": [9.02, 5.43, 6.49], "O18": [6.1, 1.52, 6.97], "O19": [10.34, 7.64, 5.94], "O20": [7.91, 5.31, 10.35], "O21": [2.17, 3.1, 3.22], "O22": [5.11, 6.12, 11.08], "O23": [2.23, 6.89, 5.01], "O24": [5.13, 3.42, 3.04], "O25": [3.52, 4.98, 4.67], "O26": [7.21, 5.79, 2.03], "O27": [8.35, 9.03, 6.47], "O28": [0.64, 10.0, 6.58], "O29": [6.01, 10.56, 2.42], "O30": [3.5, 0.93, 7.66], "O31": [9.66, 4.08, 8.82], "O32": [0.9, 4.98, 6.38], "O33": [2.56, 6.31, 10.87], "O34": [4.18, 6.16, 2.51], "O35": [1.37, 2.35, 0.89], "O36": [4.38, 1.67, 1.07], "O37": [5.25, 1.43, 9.38], "O38": [9.12, 7.21, 8.45], "O39": [0.69, 5.95, 9.11], "O40": [3.6, 5.98, 8.48], "O41": [7.16, 1.04, 0.64], "O42": [3.0, 0.09, 2.86], "O43": [9.89, 7.13, 0.0], "O44": [0.43, 8.78, 4.14], "O45": [6.05, 5.76, 4.3], "O46": [0.76, 10.27, 1.14], "O47": [2.78, 3.23, 9.5], "O48": [1.81, 7.35, 7.38], "O49": [5.58, 9.85, 10.35], "O50": [8.08, 4.43, 4.51], "O51": [7.53, 10.13, 8.44], "O52": [6.28, 7.63, 9.26], "O53": [3.29, 3.84, 7.0], "O54": [4.33, 6.8, 6.23], "O55": [10.52, 4.6, 0.42], "O56": [8.95, 1.49, 7.19], "O57": [2.75, 0.55, 10.2], "O58": [6.61, 8.27, 1.22], "O59": [4.0, 8.55, 0.94], "O60": [9.91, 2.73, 2.27], "O61": [2.97, 8.24, 3.13], "O62": [1.12, 8.0, 1.58], "O63": [0.93, 8.61, 9.83], "O64": [8.27, 8.79, 3.0], "O65": [1.73, 1.91, 5.9], "O66": [6.5, 4.29, 7.0], "O67": [9.08, 0.44, 2.24], "O68": [4.9, 9.3, 7.54], "O69": [9.97, 2.68, 5.0], "O70": [6.81, 3.5, 1.24], "O71": [4.1, 1.34, 4.84], "O72": [-0.13, 4.94, 3.57], "Ti73": [7.53, 0.26, 6.55], "Ti74": [-0.62, 4.42, 5.19], "Ti75": [2.81, 5.58, 6.51], "Ti76": [0.62, 4.04, 2.14], "Ti77": [2.39, 1.54, 4.17], "Ti78": [2.83, 2.16, 11.14], "Ti79": [10.36, 1.41, 0.96], "Ti80": [6.63, 4.93, 0.08], "Ti81": [4.56, 0.14, 6.1], "Ti82": [7.0, 7.32, 3.13], "Ti83": [5.91, 1.85, 1.92], "Ti84": [4.88, 7.5, 7.9], "Ti85": [9.0, 1.65, 3.63], "Ti86": [9.2, 8.66, 4.8], "Ti87": [9.77, 5.48, 10.18], "Ti88": [9.52, 2.36, 8.8], "Ti89": [4.16, 10.36, 9.14], "Ti90": [2.43, 2.4, 7.66], "Ti91": [1.58, 8.54, 5.8], "Ti92": [3.72, 4.79, 10.17], "Ti93": [6.8, 0.66, 9.95], "Ti94": [6.84, 4.29, 3.14], "Ti95": [7.78, 9.87, 1.47], "Ti96": [1.46, 9.57, 2.8], "Ti97": [2.67, 6.98, 1.54], "Ti98": [10.57, 8.75, 0.02], "Ti99": [10.46, 6.39, 7.28], "Ti100": [7.19, 5.58, 5.88], "Ti101": [4.5, 9.42, 2.48], "Ti102": [0.01, 1.09, 6.36], "Ti103": [2.07, 7.3, 9.3], "Ti104": [7.72, 8.19, 8.07], "Ti105": [3.97, 6.92, 4.31], "Ti106": [6.11, 2.94, 8.19], "Ti107": [3.55, 4.41, 2.94], "Ti108": [5.35, 7.99, 10.91], "Zn109": [9.4, 5.81, 1.78]}}, "gap_in_hse06_ev": 4.22, "gap_in_r2scan_ev": 2.98, "levels": [{"charges": "+2/+1", "above_valence_edge_in_hse06_ev": 3.55, "below_conduction_edge_in_hse06_ev": 0.67, "above_valence_edge_in_r2scan_ev": 2.81, "notes_on_hse06": ["Here a carrier lies mainly on the film's atoms beyond the defect's first neighbours at charge +1, in a trap that the film has anyway or that the defect made."]}, {"charges": "+1/0", "above_valence_edge_in_hse06_ev": 3.69, "below_conduction_edge_in_hse06_ev": 0.52, "above_valence_edge_in_r2scan_ev": 2.88, "notes_on_hse06": ["Here a carrier lies mainly on the film's atoms beyond the defect's first neighbours at charge +1 and 0, in a trap that the film has anyway or that the defect made."]}], "states_in_hse06": [{"charge": "+2", "unpaired_electrons": 0, "lowest_of_the_charges_tried_at_fermi_levels": "below 3.55 eV", "formation_energy_in_r2scan_ev": -5.09, "correction_included_in_hse06_ev": 0.58, "bonds_of_the_added_Zn": "O at 1.94, O at 1.95, O at 1.99, O at 2.15 Å", "other_minima": [{"uncorrected_energy_over_this_in_hse06_ev": 0.28, "unpaired_electrons": 0}], "unpaired_electrons_tried_in_either_method": [0], "starts": {"HSE06": 2, "r²SCAN": 7}, "largest_force_ev_per_angstrom": 0.041, "relaxed_positions_of_atoms_that_moved_over_0.15_angstrom": {"O11": [5.36, 4.03, 9.57], "O26": [7.56, 5.9, 2.22], "O43": [9.8, 7.09, 0.21], "O70": [6.75, 3.66, 1.24], "O72": [-0.23, 4.99, 3.41], "Ti76": [0.74, 3.91, 2.0], "Ti80": [6.54, 4.82, -0.17], "Ti87": [9.72, 5.53, 10.04], "Zn109": [9.46, 6.06, 1.82]}}, {"charge": "+1", "unpaired_electrons": 1, "carriers": "some trapped elsewhere in the film", "lowest_of_the_charges_tried_at_fermi_levels": "above 3.55 eV and below 3.69 eV", "formation_energy_in_r2scan_ev": -2.28, "correction_included_in_hse06_ev": 0.27, "bonds_of_the_added_Zn": "O at 1.93, O at 1.95, O at 1.99, O at 2.15 Å", "atoms_with_most_spin": [{"atom": "Ti75", "spin": 0.79, "from_the_added_atom_angstrom": 6.1, "bonds": "O at 1.97, O at 2.04, O at 2.06, O at 2.12, O at 2.12, O at 2.21, O at 2.26 Å"}], "other_minima": [{"uncorrected_energy_over_this_in_hse06_ev": 0.08, "unpaired_electrons": 1}], "unpaired_electrons_tried_in_either_method": [1], "starts": {"HSE06": 3, "r²SCAN": 12}, "largest_force_ev_per_angstrom": 0.036, "relaxed_positions_of_atoms_that_moved_over_0.15_angstrom": {"O11": [5.36, 4.03, 9.59], "O26": [7.55, 5.88, 2.21], "O38": [9.12, 7.09, 8.55], "O43": [9.8, 7.09, 0.21], "O70": [6.77, 3.65, 1.24], "O72": [-0.25, 4.97, 3.41], "Ti76": [0.73, 3.91, 2.0], "Ti80": [6.54, 4.82, -0.16], "Ti87": [9.72, 5.55, 10.03], "Zn109": [9.45, 6.05, 1.8]}}, {"charge": "0", "unpaired_electrons": 2, "carriers": "some trapped elsewhere in the film", "lowest_of_the_charges_tried_at_fermi_levels": "above 3.69 eV", "formation_energy_in_r2scan_ev": 0.59, "bonds_of_the_added_Zn": "O at 1.93, O at 1.97, O at 1.98, O at 2.14 Å", "atoms_with_most_spin": [{"atom": "Ti75", "spin": 0.8, "from_the_added_atom_angstrom": 6.0, "bonds": "O at 1.98, O at 2.04, O at 2.06, O at 2.11, O at 2.13, O at 2.20, O at 2.27 Å"}, {"atom": "Ti79", "spin": 0.79, "from_the_added_atom_angstrom": 4.8, "bonds": "O at 1.84, O at 1.94, O at 1.97, O at 2.07, O at 2.07 Å"}], "other_minima": [{"uncorrected_energy_over_this_in_hse06_ev": 0.21, "unpaired_electrons": 2}, {"uncorrected_energy_over_this_in_hse06_ev": 0.57, "unpaired_electrons": 0}], "unpaired_electrons_tried_in_either_method": [0, 2], "starts": {"HSE06": 3, "r²SCAN": 18}, "largest_force_ev_per_angstrom": 0.021, "relaxed_positions_of_atoms_that_moved_over_0.15_angstrom": {"O10": [9.59, 1.36, 10.25], "O11": [5.35, 4.04, 9.57], "O26": [7.57, 5.88, 2.22], "O38": [9.11, 7.1, 8.56], "O43": [9.78, 7.09, 0.23], "O55": [10.39, 4.68, 0.48], "O70": [6.76, 3.65, 1.23], "O72": [-0.23, 5.0, 3.44], "Ti76": [0.71, 3.83, 1.96], "Ti79": [10.21, 1.37, 0.9], "Ti80": [6.52, 4.82, -0.17], "Ti87": [9.7, 5.55, 10.04], "Zn109": [9.49, 6.06, 1.84]}}]}